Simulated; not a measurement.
{"material": "amorphous Sb₃₁Se₅₆S₁₃", "nominal_atomic_percent": {"S": 13.0, "Sb": 31.0, "Se": 56.0}, "how_its_cells_were_made": "A learned potential (a NEP) cooled 6 melts of about 100 atoms (starting temperature 1200 K) at 0.7 to 2.1 K/ps, under 0.3 GPa, and another, PET-MAD, annealed them. VASP, in r²SCAN+rVV10 without spin, then relaxed each glass's atoms and volume at 0 K. The melts were cooled under a load, which was chosen to bring six trial glasses near their measured densities. So fast a quench leaves more disorder than a real glass has, and the composition may really crystallise or unmix.", "cell": "Number 1 of 6. One cell's values scatter about the glass's.", "atoms_in_the_cell": {"S": 13, "Sb": 30, "Se": 55}, "structure": {"method": "A learned potential's quench, last relaxed in r²SCAN+rVV10 by our DFT code.", "cubic_cell_side_angstrom": 14.114, "positions_angstrom": {"S": [[11.56, 4.38, 9.89], [2.92, 7.76, 0.96], [6.23, 5.55, 6.87], [2.75, 11.53, 1.2], [6.12, 3.04, 9.63], [12.91, 12.0, 2.61], [8.88, 3.13, 7.4], [10.67, 6.16, 7.12], [3.01, 0.88, 7.66], [9.03, 2.22, 11.02], [13.82, 1.6, 6.32], [12.22, 11.59, 6.06], [5.93, 10.52, 2.11]], "Sb": [[1.29, 1.87, 14.08], [9.8, 6.17, 4.14], [13.81, 10.49, 4.51], [9.7, 13.31, 14.1], [2.26, 2.74, 10.44], [5.61, 10.57, 9.66], [2.7, 8.22, 8.8], [2.89, 11.69, 12.75], [7.8, 4.72, 1.2], [8.24, 4.21, 9.75], [11.34, 3.69, 7.52], [0.82, 13.99, 7.82], [4.15, 12.79, 7.2], [7.48, 8.47, 1.8], [7.46, 11.5, 3.73], [11.6, 9.92, 12.02], [0.83, 8.27, 2.03], [1.93, 5.77, 13.61], [5.7, 2.81, 12.33], [13.49, 6.57, 5.55], [4.8, 3.54, 7.12], [4.88, 7.86, 12.41], [0.73, 12.81, 1.48], [5.74, 5.99, 4.41], [11.45, 9.53, 7.09], [12.94, 7.42, 9.64], [11.54, 2.1, 10.94], [0.33, 4.45, 2.78], [8.78, 0.79, 8.46], [5.99, 13.99, 0.84]], "Se": [[9.39, 10.66, 0.21], [9.37, 2.62, 0.32], [8.03, 5.28, 12.56], [9.8, 6.41, 1.52], [9.85, 12.21, 9.95], [1.24, 6.85, 10.5], [1.14, 3.18, 6.0], [8.0, 13.77, 2.45], [11.73, 7.34, 11.99], [0.46, 3.7, 12.11], [5.96, 13.2, 8.96], [11.4, 0.81, 8.58], [8.85, 13.74, 6.08], [1.76, 12.06, 4.98], [9.7, 10.42, 2.58], [8.02, 8.48, 7.87], [7.47, 13.7, 12.83], [5.35, 10.48, 12.68], [10.29, 1.95, 3.47], [2.96, 10.8, 9.71], [1.63, 6.4, 4.2], [13.03, 2.3, 1.18], [2.58, 4.04, 1.39], [8.99, 10.6, 7.28], [5.71, 10.16, 6.84], [5.07, 7.62, 9.79], [0.16, 13.43, 13.23], [5.83, 2.48, 1.05], [11.43, 3.51, 13.9], [11.45, 3.89, 4.27], [13.57, 6.19, 1.01], [6.08, 1.58, 4.84], [0.92, 4.66, 7.95], [5.03, 13.59, 4.78], [3.28, 10.44, 4.12], [3.07, 5.53, 7.46], [7.52, 7.56, 12.43], [9.75, 7.25, 8.9], [3.92, 8.97, 5.84], [7.51, 8.05, 4.42], [10.81, 0.2, 4.9], [5.72, 6.36, 1.39], [12.77, 10.08, 9.54], [0.18, 8.58, 6.93], [1.48, 0.83, 2.59], [0.41, 0.86, 10.17], [1.25, 9.71, 12.31], [3.71, 1.13, 11.99], [11.07, 13.23, 11.78], [4.15, 4.9, 12.14], [11.98, 8.07, 4.0], [4.31, 3.17, 4.48], [7.7, 4.27, 3.88], [9.07, 10.3, 11.12], [13.92, 9.82, 0.03]]}}, "density": {"method": "The volume that VASP's r²SCAN+rVV10 gave after the learned potential's quench.", "known_error": "It was about 4% under the measured density in 32 chalcogenide glasses and films.", "g_per_cm3": 4.97}, "thermal_conductivity": {"method": "Calculated by the harmonic theory of Allen and Feldman, in r²SCAN+rVV10 without spin, by our plane-wave PAW DFT code. That relaxed the cell's atoms again at its volume, to 0.003 eV/Å, and found its force constants by perturbation theory, at 300 eV and Γ. They were interpolated to 4×4×4 wavevectors. The long-ranged forces of the Born charges are left out in this cell, where the filled and empty levels at that k-point, which may be a defect's, lie within 0.5 eV, and the levels there are smeared by 0.05 eV. A mode's diffusivity sums its couplings to the others by the heat flux, and we gave that sum's delta function a Gaussian's standard deviation of 0.37 meV, which is four spacings of the lower half of the modes. The modes have Bose–Einstein statistics, and the structure is frozen at every temperature. Anharmonicity, the long free paths of sound waves, any electrons' heat and a film's interfaces are left out.", "known_error": "It usually reads low, and it failed its check on changes. For about 35 chalcogenide glasses and films at room temperature, it gave a median of about 0.75 of the measured value, and 0.6 to 1.15 for eight in ten. Most bulk selenides read about 0.7, as did Ge₂Sb₂Te₅, the best-measured film, while one laboratory's films and two Te-rich glasses mostly read high. It followed the changes among bulk Ge–Ga–Se glasses, but among like tellurides it did worse than assuming none. Other temperatures are unchecked, and many such glasses soften or crystallise below 600 K.", "at_300_k_w_per_m_k": 0.183, "along_x_y_and_z_at_300_k_w_per_m_k": [0.15, 0.194, 0.205], "by_temperature_w_per_m_k": {"100 K": 0.167, "150 K": 0.176, "200 K": 0.18, "250 K": 0.182, "300 K": 0.183, "400 K": 0.184, "500 K": 0.184, "600 K": 0.185}}, "notes_on_the_results": {"remarks": ["1 of the 6 melts showed Bragg peaks at first, and ended amorphous only when cooled again, faster."]}, "run_times": ["r²SCAN+rVV10 relaxation, perturbation theory and Allen–Feldman sums in our DFT code (98 atoms): 831 s on 16 vCPUs (AMD EPYC)."]}